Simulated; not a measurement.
{"film": "amorphous InGaZnO₄", "defect": "an oxygen vacancy", "method": "Plane-wave PAW DFT in VASP 6.6.1, with the potentials In_d, Ga_d_GW, Zn, O and H, at 450 eV, in a periodic amorphous cell of about 72 metal atoms, made self-consistent at the one k-point (¼, ¼, ¼). Each run begins with a rough one in PBEsol, which in a charged cell gives a BRMIX warning, as it starts from neutral atoms. Every run is a single point at a structure that r²SCAN relaxed in our DFT code, in a cell that a learned potential had quenched. A defect's structure is a minimum from a search about one site. It needn't be the lowest there, nor its charge the stable one. The cell has one defect for about 100 O, and a uniform background cancels any charge. Its O are matched to the perfect film's by the least movement, which also names any vacant site, and a distance from the defect is from the nearest of that site and its H. The O K edge is the absorption of X-rays by one O's 1s electron, in the dipole approximation, as the mean of three polarisations. The cell is made self-consistent, without spin, with a whole 1s electron or half of one taken from that O and from the cell, in the meta-GGA r²SCAN or LAK. With that density held, the empty levels are found at four special k-points. A line's energy is its level, plus the cost in total energy of the whole hole in the same functional, plus one constant for each method, which puts crystalline ZnO's highest peak at 537.6 eV, the median of seven published spectra, which span 1.1 eV. Lines are Gaussians, 1 eV wide at half height, and there are no vibrations or excitations of a second electron. Everything is for 528 to 548 eV. The edge is where the cross-section first reaches 0.25 Mb, the mean energy is weighted by it, and a peak is a maximum that stands out by 3% of the highest. An initial-state shift is the depth of r²SCAN's 1s level with no hole, less the mean in the perfect cell. For that, the levels of the half of the atoms that lie furthest from the defect are aligned with the perfect cell's. The O is the hydroxyl's, or at a vacancy the one within 4 Å whose level the vacancy changes most, up or down. It's compared with the O at the same site of the perfect film. A film's spectrum would be the mean over all its O. The initial-state shifts aren't corrected for the charged defect's periodic images or background. In, Ga and Zn count as bonded to O within 2.65, 2.35 and 2.5 Å, and to H within 2.45, 2.2 and 2.25, and H to O within 1.3.", "film's_making": "The film is modelled by 8 cubic, periodic and stoichiometric cells of 168 atoms, with no surface and no hydrogen of their own. A learned potential cooled each from a melt, at 10 K/ps from 1,900 to 700 K, at no pressure. r²SCAN relaxed the cells to zero pressure, though a cube keeps a shear stress of about 1 GPa, and aged them: it put a vacancy (neutral, and +2) or a proton at each O, or a hydride beside each metal atom, relaxed, undid that and relaxed again, and kept any form that was over 0.04 eV lower with no O–O or metal–metal bond. A wider search can still find lower ones. A sputtered or ALD film isn't made so, and its structure may differ.", "known_errors": "At three sites in r²SCAN with a whole hole, a 3×3×3 mesh in place of the four k-points changed the cross-section by 1% on average, and moved the edge and peaks by at most 0.1 eV, though a faint peak can come or go. No larger cell was tried, and no second code has repeated a spectrum.", "lab_check": "Six measured peaks of crystalline β-Ga₂O₃, In₂O₃ and Mg(OH)₂ were compared with our nearest ones. On the scale that we had fixed beforehand, from the highest peaks of ZnO and MgO, r²SCAN's with a whole hole were 1.0 eV off on average, or 30% of the peaks' spacing, which misses our bar of 15%. That matched different peaks of MgO, so after seeing the spectra we set the scale here on ZnO alone. On it the miss is 0.5 eV (15%) with a whole hole in either functional, which is no fresh test. Half a hole does as well on the oxides, but gives no separate first peak in the hydroxide. The heights weren't checked, and we found no measured spectrum of a film like these or of a defect.", "series": "O K edges: oxygen vacancies in amorphous InGaZnO₄", "cell": {"name": "cell 5, site 96", "atoms_with_no_defect": "In24 Ga24 Zn24 O96", "side_Å": 12.84, "film's_density_g/cm³": 5.84}, "charge": "+2", "metals_about_the_vacant_site_in_the_perfect_film": "In2Zn", "atoms_within_4_Å_of_the_defect_or_described_below,_by_their_numbers_in_this_cell,_xyz_in_Å": "the vacant site: 0.00 0.00 0.00; O 144: -1.18 -0.49 0.18; In 18: -0.75 0.01 2.10; Ga 43: -2.25 0.91 -0.31; Zn 51: -1.28 -2.27 -0.54; O 156: -1.22 1.74 -1.67; O 108: 2.55 -0.85 0.41; Ga 40: 0.00 0.92 -2.82; In 3: 2.81 0.90 -0.55; O 160: 1.09 0.80 2.72; O 157: -2.03 1.86 1.31; O 115: 1.73 1.26 -2.26; O 133: -0.55 -0.82 -3.12; O 128: 0.29 -3.09 -1.12; In 2: 2.20 -2.76 -0.36; O 111: -0.51 -1.87 3.05; O 158: 0.60 3.45 1.11; O 104: -2.83 -1.92 -1.78; Ga 46: 1.01 2.64 2.72; Zn 48: -1.33 3.63 0.87; O 110: 3.12 2.37 0.80", "O": "atom 133", "is": "the most changed O within 4 Å", "neighbours_(and_how_many_O_each_metal_has)": "Ga at 1.85 Å (4 O), Ga at 1.89 Å (4 O), Zn at 1.93 Å (4 O)", "from_the_defect_Å": 3.27, "in_the_perfect_film": "Ga at 1.88 Å (4 O), Zn at 1.95 Å (4 O), Ga at 1.98 Å (4 O), Zn at 2.26 Å (5 O)", "moved_from_there_Å": 0.28, "initial-state_shift_in_r²SCAN_eV": -0.03, "of_which_the_change_from_the_perfect_film_eV": -0.61, "absorption_in_the_perfect_film": {"cross-section_in_Mb_at_every_0.5_eV_from_528_eV": {"r²SCAN, whole hole": "0.00 0.00 0.00 0.00 0.00 0.00 0.00 0.02 0.06 0.13 0.26 0.45 0.79 1.17 1.27 1.24 1.26 1.22 1.12 1.02 0.93 0.71 0.56 0.56 0.57 0.52 0.48 0.44 0.38 0.31 0.28 0.28 0.29 0.29 0.31 0.32 0.31 0.32 0.32 0.30 0.30", "r²SCAN, half a hole": "0.00 0.00 0.00 0.00 0.00 0.00 0.01 0.04 0.09 0.15 0.23 0.37 0.59 0.84 1.05 1.16 1.23 1.33 1.46 1.52 1.30 0.96 0.79 0.80 0.78 0.74 0.70 0.61 0.48 0.40 0.38 0.37 0.36 0.38 0.38 0.37 0.38 0.37 0.35 0.34 0.33", "LAK, whole hole": "0.00 0.00 0.00 0.00 0.00 0.00 0.00 0.02 0.07 0.15 0.27 0.48 0.83 1.18 1.22 1.21 1.24 1.19 1.06 0.97 0.86 0.65 0.54 0.55 0.54 0.50 0.46 0.42 0.36 0.30 0.28 0.28 0.28 0.28 0.30 0.31 0.31 0.32 0.31 0.29 0.29"}, "peaks_in_eV_(and_Mb)": {"r²SCAN, whole hole": "534.9 (1.27)", "r²SCAN, half a hole": "537.4 (1.52)", "LAK, whole hole": "534.8 (1.24), 536.0 (1.24)"}, "edge_eV": {"r²SCAN, whole hole": 532.98, "r²SCAN, half a hole": 533.1, "LAK, whole hole": 532.91}, "mean_energy_eV": {"r²SCAN, whole hole": 538.48, "r²SCAN, half a hole": 538.91, "LAK, whole hole": 538.44}}, "absorption_with_the_defect": {"cross-section_in_Mb_at_every_0.5_eV_from_528_eV": {"r²SCAN, whole hole": "0.00 0.00 0.00 0.00 0.00 0.00 0.01 0.04 0.09 0.16 0.27 0.46 0.78 1.05 1.20 1.24 1.21 1.10 0.95 0.92 0.89 0.77 0.60 0.52 0.53 0.50 0.46 0.45 0.40 0.35 0.33 0.32 0.34 0.35 0.35 0.35 0.33 0.30 0.29 0.31 0.33", "r²SCAN, half a hole": "0.00 0.00 0.00 0.00 0.00 0.01 0.03 0.06 0.10 0.15 0.22 0.35 0.53 0.79 1.02 1.11 1.19 1.20 1.23 1.30 1.26 1.05 0.82 0.75 0.72 0.67 0.67 0.61 0.52 0.45 0.43 0.43 0.43 0.43 0.44 0.41 0.36 0.33 0.34 0.35 0.36", "LAK, whole hole": "0.00 0.00 0.00 0.00 0.00 0.00 0.01 0.05 0.10 0.18 0.29 0.49 0.82 1.06 1.17 1.20 1.17 1.06 0.91 0.88 0.84 0.72 0.57 0.50 0.50 0.47 0.45 0.45 0.40 0.35 0.32 0.31 0.33 0.34 0.34 0.34 0.32 0.29 0.29 0.31 0.33"}, "peaks_in_eV_(and_Mb)": {"r²SCAN, whole hole": "535.4 (1.24)", "r²SCAN, half a hole": "537.6 (1.30)", "LAK, whole hole": "535.4 (1.20)"}, "edge_eV": {"r²SCAN, whole hole": 532.91, "r²SCAN, half a hole": 533.13, "LAK, whole hole": 532.83}, "mean_energy_eV": {"r²SCAN, whole hole": 538.62, "r²SCAN, half a hole": 539.07, "LAK, whole hole": 538.57}}, "change_from_the_perfect_film_eV": {"edge": {"r²SCAN, whole hole": -0.07, "r²SCAN, half a hole": 0.04, "LAK, whole hole": -0.08}, "mean energy": {"r²SCAN, whole hole": 0.14, "r²SCAN, half a hole": 0.16, "LAK, whole hole": 0.13}}, "run_times": ["r²SCAN ground state, with core levels and field gradients, in VASP, 2 runs (167 to 168 atoms): 437 to 502 s each on 16 vCPUs (AMD EPYC, Intel Xeon).", "r²SCAN single point with a core hole, and its absorption at that density, in VASP, 2 runs (167 to 168 atoms): 1,540 to 2,296 s each on 16 vCPUs (AMD EPYC, Intel Xeon).", "r²SCAN single point with half a core hole, and its absorption at that density, in VASP, 2 runs (167 to 168 atoms): 2,323 to 2,499 s each on 16 vCPUs (AMD EPYC).", "LAK single point with a core hole, and its absorption at that density, in VASP, 2 runs (167 to 168 atoms): 2,451 to 2,511 s each on 16 vCPUs (AMD EPYC).", "LAK ground state, with core levels and field gradients, in VASP, 2 runs (167 to 168 atoms): 606 to 718 s each on 16 vCPUs (AMD EPYC, Intel Xeon)."]}